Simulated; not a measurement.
{"formula": "YMg2Cu2", "space_group": "I4/mmm", "property": "relaxed structure and formation energy", "method": {"name": "r²SCAN", "program": "dft", "known_error": "On alloys and other crystals with few anions or none in our tests, it missed measured formation enthalpies by 0.05 eV per atom and volumes by 1.5% on average. Its competing phases and elements may have used any of our builds. Put on one zero, their energies agreed within 0.13 meV per atom in nine of ten, but about one magnetic run in fifty ended in another state."}, "notes": ["A learned potential took the relaxation's first steps, and DFT finished it. No distortion of lower symmetry was looked for, except any that an order of spins or orbitals brings, so the crystal may be unstable against one.", "The hull is built from a list of measured and predicted phases of these elements, in the same method. Most of those were relaxed by a learned potential and then loosely by DFT, which in a few left the potential's cell as it was.", "In our tests the cohesive energies of 22 transition metals missed by 0.4 eV per atom on average, and a compound carries its elements' errors in proportion.", "The states at the Fermi level are averaged over about 0.1 eV.", "The formation energy is relative to hcp Y (ferromagnetic in r²SCAN, unlike the real metal; the moments lower that metal by about 40 meV per Y atom), hcp Mg and fcc Cu.", "Our list of phases has no other structure of this formula, so none was compared."], "structure": {"cell": {"a": 4.054, "c": 11.839}, "sites": [["Y", "2a", 0, 0, 0], ["Mg", "4d", 0, 0.5, 0.25], ["Cu", "4e", 0, 0, 0.4001]], "relaxed_in": "r²SCAN", "before_relaxation": {"source": "a calculated one from the Open Quantum Materials Database", "space_group": "I4/mmm", "cell": {"a": 4.058, "c": 11.766}, "sites": [["Y", "2a", 0, 0, 0], ["Mg", "4d", 0, 0.5, 0.25], ["Cu", "4e", 0, 0, 0.3989]]}}, "values": {"formation_energy_eV_per_atom": -0.132, "energy_above_hull_meV_per_atom": 54, "cohesive_energy_eV_per_atom": 3.2, "band_gap_eV": 0.0, "states_at_fermi_level_per_eV_per_atom": 0.58, "unenhanced_sommerfeld_coefficient_mJ_per_K2_per_mol_of_atoms": 1.37, "density_g_per_cm3": 4.52, "volume_Å3_per_atom": 19.46, "magnetic_order": "none", "dimensions_of_bonding": 3, "is_polar": false, "nearest_neighbours_Å": {"Cu–Cu": 2.36, "Mg–Cu": 2.7, "Y–Cu": 3.1}, "neighbours": {"Y": "8 Cu at 3.10 Å and 8 Mg at 3.59 Å", "Mg": "4 Cu at 2.70 Å, 4 Mg at 2.87 Å and 4 Y at 3.59 Å", "Cu": "1 Cu at 2.36 Å, 4 Mg at 2.70 Å and 4 Y at 3.10 Å"}, "lowest_mixture_of_other_formulas": [{"formula": "Y5Mg13Cu5", "space_group": "Cmcm", "share_of_atoms": 0.584, "formation_energy_eV_per_atom": -0.157, "structure_is_from": "the Materials Project"}, {"formula": "YMgCu4", "space_group": "F-43m", "share_of_atoms": 0.4, "formation_energy_eV_per_atom": -0.224, "structure_is_from": "the Materials Project"}, {"formula": "Y2MgCu2", "space_group": "P4/mbm", "share_of_atoms": 0.016, "formation_energy_eV_per_atom": -0.232, "structure_is_from": "the Materials Project"}], "energy_above_that_mixture_meV_per_atom": 54}, "notes_on_the_results": {"notes": ["No lower state came from starting with parallel or opposed spins."]}, "run_times": {"relaxation_and_ground_state": ["The learned potential PET-MAD, first guess at the structure, which DFT may not use (5 atoms): 13 s on 4 vCPUs (AMD EPYC).", "r²SCAN single point, 10 runs: from 6 s (5 atoms, 400 k-points, light settings) to 18 s (10 atoms, 200 k-points, spin-polarised, light settings) on 4 vCPUs (AMD EPYC), summing to 96 s.", "r²SCAN single point (10 atoms, 288 k-points, spin-polarised, light settings): 13 s on 16 vCPUs (AMD EPYC).", "r²SCAN relaxation (5 atoms, 400 k-points, 4 steps): 11 s on 4 vCPUs (AMD EPYC).", "r²SCAN single point with band energies (5 atoms, 512 k-points, bands at 187 k-points): 14 s on 4 vCPUs (AMD EPYC).", "Together these used 12 vCPU-minutes."]}}